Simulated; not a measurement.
{"formula": "Ni(ClO4)2", "space_group": "R-3", "property": "refractive index and optical absorption", "method": {"name": "r²SCAN+rVV10 by independent particles, moved to HSE06's gap, without excitons, local fields, phonons or spin–orbit coupling", "program": "dft", "known_error": "We have no test on magnets, and in our tests on 54 other crystals with direct gaps over 1.2 eV, it missed the refractive index measured below the gap by 3% on average."}, "notes": ["In a magnet one shift for all transitions is crude, and those within an ion's own shell, which colour many such crystals, are missing. Local fields would lower the index and the absorption most for light polarised perpendicular to its layers. In our tests on four layered semiconductors, that index less the one within the layers was 0.2 to 0.6 too high, so a large birefringence may be half the real one, and a small one many times too small or of the wrong sign.", "The onsets share the error of HSE06's gap. In our tests on 44 magnetic insulators of 3d metals, HSE06 missed the measured gap, mostly an edge of absorption, by 0.7 eV on average, and was usually too wide.", "Coordinates of k are in the reciprocal axes of the conventional cell.", "The remaining notes are on the crystal's structure and ground state.", "Without a U, the gap in r²SCAN+rVV10 of a compound with moments on an open d shell can be several times too narrow.", "r²SCAN+rVV10 can choose the wrong magnetic order, or give one to a crystal that really has none."], "caution": "The crystal's structure or ground state is in some doubt; see the notes after the results.", "values": {"refractive_index_at_long_wavelengths": 1.65, "electronic_permittivity": 2.74, "refractive_index_at_589_nm": 1.67, "refractive_index_at_589_nm_by_polarisation": {"across c": 1.66, "along c": 1.68}, "birefringence_at_long_wavelengths": 0.013, "birefringence_at_589_nm": 0.014, "abbe_number": 67, "onset_of_direct_absorption_at_1_per_μm_eV": 5.66, "onset_above_band_gap_eV": 0.15, "onset_of_direct_absorption_at_10_per_μm_eV": 5.95, "direct_absorption_at_589_nm_per_μm": 0, "efficiency_of_an_ideal_solar_cell_0.5_μm_thick_by_direct_absorption_percent": 0.0}, "structure": {"cell": {"a": 4.725, "c": 20.99}, "sites": [["Ni", "3a", 0, 0, 0], ["Cl", "6c", 0, 0, 0.2512], ["O", "6c", 0, 0, 0.1842], ["O", "18f", 0.0132, 0.2968, 0.7243]], "relaxed_in": "r²SCAN+rVV10", "starting_structure": "a calculated one from the Materials Project"}, "ground_state": {"method": "r²SCAN+rVV10", "program": "dft", "energy_above_hull_meV_per_atom": 164, "magnetic_order": "ferromagnetic", "kind_of_order_is_decided_in_this_method": false}, "notes_on_the_results": {"notes": ["Every transition is moved up by 2.55 eV, which makes the least direct gap 5.66 eV, as in HSE06. The band gap in HSE06 is 5.51 eV, and without a phonon or the flip of a spin nothing is absorbed between the two.", "The transition across r²SCAN+rVV10's least direct gap, at a point near k = (0.4, 0.07, 0.83), is forbidden or nearly so: its Kane energy 2|p|²/m is under 0.01 eV. No transition at that point up to 3.0 eV higher has a mean Kane energy of 1 eV.", "The polarisations' onsets lie close together: their spread, from where one reaches 1 per μm to where all do, is 0.01 eV.", "Up to 13 eV, the mean ε₂, smoothed, has 5 peaks, of which the lowest in energy and the most prominent are 0.52 at 6.0 eV, 1.3 at 6.7 eV, 0.93 at 8.6 eV and 4.2 at 11.6 eV.", "The remaining notes are on the crystal's structure and ground state.", "The magnetic order is undecided, since the lowest states are too close to rank with confidence."]}, "run_times": {"this_property": ["HSE06 single point with band energies (11 atoms, 49 k-points, bands at 6 k-points, spin-polarised): 26 s on 16 vCPUs (AMD EPYC).", "r²SCAN+rVV10 single point with independent-particle optics, 2 runs (11 atoms, 338 k-points, spin-polarised): 28 s (1 k-point for the optics, 23 empty bands) and 4.8 min (36 empty bands) on 16 vCPUs (AMD EPYC).", "Together these used 92 vCPU-minutes."]}}